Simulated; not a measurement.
{"formula": "Rb3Fe2S4", "space_group": "Pnma", "property": "lattice thermal conductivity", "of": {"temperature_K": 300}, "method": {"name": "the phonons' Boltzmann equation with three-phonon, four-phonon and isotope scattering but none by spins, and wave-like tunnelling between branches, on forces from r²SCAN+rVV10", "program": "The DFT code, phono3py 4.13 and FourPhonon 1.3, with our own scripts for the force constants", "known_error": "In our test of r²SCAN near 300 K on 44 crystals that are bonded in three dimensions, it lay typically 13% above single crystals' measured values and 50% above polycrystals', and one in ten was off by a factor of 2. None of those was a metal or a magnet, or held hydrogen."}, "notes": ["The crystal is taken as perfectly ordered, and any mixing of its elements on one kind of site, as in a solid solution, would usually lower the conductivity, and greatly if their masses differ widely.", "The conductivity is a mean over directions, for the perfect lattice as it is at 0 K, whether or not that survives to this temperature.", "The force constants were fitted to the forces in 40 randomly displaced supercells, with Born charges found by perturbation theory with PBEsol+U, on the crystal as relaxed in that, with a U of 3.5 eV on Fe.", "The forces are those of the antiferromagnetic state that was calculated, at 0 K. Heat that the spins carry is left out, and so is their scattering of phonons. That scattering would lower the lattice's part, above all where the spins are disordered. In our test at 300 K, MnF₂, MnO and MnTe, and NiO and Fe₂O₃ with a U, came out at 0.7 to 1.4 times their measured conductivities, but Cr₂O₃ at 3.4 times.", "The strongest bonds set the cubic forces' share, which says little of a loosely held atom.", "The carriers' medians are weighted by the heat that each mode carries, and that of the free path needn't be the product of the other two. These medians follow whichever modes still carry the heat, so more scattering can raise them.", "Branches are counted from the lowest at each wavevector.", "The phonons' mesh has 175 wavevectors, and a listed mode's share of the heat is that of all its equivalent wavevectors together. The modes nearest Γ also stand for the longer waves that the mesh misses, so their shares, and those of the lowest frequencies, depend on the mesh.", "Tunnelling between branches is in the conductivity, and is left out of the shares of the heat and of the medians.", "An element's sites are numbered in the order in which the structure lists them.", "The heat capacity and the diffusivity too are the vibrations' alone.", "Wavevectors q are in the reciprocal axes of the conventional cell.", "The remaining notes are on the crystal's structure and ground state.", "Without a U, the gap in r²SCAN+rVV10 of a compound with moments on an open d shell can be several times too narrow.", "r²SCAN+rVV10 can choose the wrong magnetic order, or give one to a crystal that really has none."], "values": {"conductivity_W_per_m_K": 0.86, "conductivity_by_axis_W_per_m_K": {"a": 0.79, "b": 1.0, "c": 0.78}, "isotopically_pure_conductivity_W_per_m_K": 0.87, "conductivity_in_100_nm_grains_W_per_m_K": 0.69, "conductivity_by_axis_within_one_100_nm_grain_W_per_m_K": {"a": 0.63, "b": 0.84, "c": 0.61}, "frequency_below_which_heat_is_carried_in_100_nm_grains_cm-1": {"50%": 33, "90%": 120}, "percent_of_heat_by_the_lowest_three_branches_in_100_nm_grains": 62, "lattice_thermal_diffusivity_mm2_per_s": 0.59, "isochoric_heat_capacity_MJ_per_m3_K": 1.45, "heat_carriers": {"median_free_path_nm": 19, "median_speed_km_per_s": 1.9, "median_lifetime_ps": 8.9, "percent_of_heat_capacity_that_carries_half_the_heat": 0.57}, "frequency_below_which_heat_is_carried_cm-1": {"50%": 29, "90%": 96}, "percent_of_heat_by_frequency_cm-1": {"0 to 20": 19, "20 to 40": 52, "40 to 60": 11, "60 to 80": 5, "80 to 100": 4, "100 to 120": 2, "120 to 140": 1, "140 to 160": 1, "160 to 180": 2, "over 180": 3}, "percent_of_heat_by_branch": {"1": 21, "2": 24, "3": 25, "4": 4, "5": 4, "6": 1, "7 to 108": 22}, "modes_that_carry_the_most_heat": [{"branch": 3, "at": "q = (0, 0, 1/5)", "equivalent_wavevectors": 2, "frequency_cm-1": 20, "speed_km_per_s": 3.6, "lifetime_ps": 30, "percent_of_heat": 4.6}, {"branch": 3, "at": "q = (1/7, 0, 0)", "equivalent_wavevectors": 2, "frequency_cm-1": 23, "speed_km_per_s": 3.5, "lifetime_ps": 25, "percent_of_heat": 4.4}, {"branch": 3, "at": "q = (0, 1/5, 0)", "equivalent_wavevectors": 2, "frequency_cm-1": 22, "speed_km_per_s": 3.4, "lifetime_ps": 25, "percent_of_heat": 3.8}, {"branch": 3, "at": "q = (1/7, 0, 1/5)", "equivalent_wavevectors": 4, "frequency_cm-1": 31, "speed_km_per_s": 3.5, "lifetime_ps": 12, "percent_of_heat": 3.2}, {"branch": 2, "at": "q = (1/7, 1/5, 0)", "equivalent_wavevectors": 4, "frequency_cm-1": 18, "speed_km_per_s": 2.0, "lifetime_ps": 33, "percent_of_heat": 3.1}, {"branch": 2, "at": "q = (1/7, 1/5, 1/5)", "equivalent_wavevectors": 8, "frequency_cm-1": 21, "speed_km_per_s": 1.9, "lifetime_ps": 20, "percent_of_heat": 3.0}, {"branch": 1, "at": "q = (1/7, 0, 1/5)", "equivalent_wavevectors": 4, "frequency_cm-1": 17, "speed_km_per_s": 1.9, "lifetime_ps": 32, "percent_of_heat": 2.6}, {"branch": 1, "at": "q = (0, 1/5, 1/5)", "equivalent_wavevectors": 4, "frequency_cm-1": 16, "speed_km_per_s": 1.9, "lifetime_ps": 32, "percent_of_heat": 2.6}], "heat_capacity_weighted_anharmonic_linewidth_percent_of_frequency": 3.2, "cubic_forces_at_classical_thermal_displacements_percent_of_harmonic": 24, "four_phonon_percent_of_heat_carrying_phonons_scattering": 9, "tunnelling_percent_of_conductivity": 18}, "structure": {"cell": {"a": 7.357, "b": 10.992, "c": 11.912}, "sites": [["Rb", "4c", 0.0815, 0.25, 0.2291], ["Rb", "8d", 0.0666, 0.0707, 0.8624], ["Fe", "8d", 0.0517, 0.1234, 0.5309], ["S", "4c", 0.2811, 0.25, 0.4698], ["S", "4c", 0.4148, 0.25, 0.8449], ["S", "8d", 0.1488, 0.555, 0.6076]], "relaxed_in": "r²SCAN+rVV10", "starting_structure": "a calculated one from the Materials Project"}, "ground_state": {"method": "r²SCAN+rVV10", "program": "dft", "energy_above_hull_meV_per_atom": 0, "magnetic_order": "antiferromagnetic"}, "notes_on_the_results": {"notes": ["The conductivity would be 9% higher without four-phonon scattering, and unchanged in the relaxation-time approximation.", "Our own correction for the longest sound waves, which phono3py's mesh samples poorly, gives 14% of the conductivity.", "The grains' walls are taken to scatter every phonon. The conductivity in grains includes 0.16 W/(m K) of tunnelling, which was calculated again with the walls' scattering added to the modes' widths. The values by axis within one grain include tunnelling.", "Tunnelling isn't calculated again for the mean values without four-phonon scattering and with one isotope of each element, but is held at 0.16 W/(m K).", "By the fitted force constants, the lowest optical mode at Γ is 44 cm⁻¹, moving the atoms mostly along b, with 94% of its kinetic energy on Rb (81% on Rb2 and 13% on Rb1); and the lowest mode of the waves that double the cell, at q = (0, 0, 1/2), is 27 cm⁻¹, moving the atoms mostly along b, with 57% of its kinetic energy on Rb (43% on Rb2 and 14% on Rb1), 23% on S (11% on S3) and 20% on Fe. Under 40 cm⁻¹ the fit can be off by tens of cm⁻¹, and can hide a weak instability. A mode can be low because its atoms are heavy, so these shares needn't show which atom is held most loosely.", "A separate calculation of its harmonic spectrum, by frozen waves, found no imaginary mode at its own wavevectors."]}, "run_times": {"this_property": ["Drawing of randomly displaced supercells: 3 s on 4 vCPUs (AMD EPYC).", "r²SCAN+rVV10 single point, 44 runs (spin-polarised): from 25 s (144 atoms, 1 k-point) to 4.2 min (180 atoms, 2×2×2 k-mesh) on 16 vCPUs (AMD EPYC), summing to 62 min.", "PBEsol+U single point, 2 runs (36 atoms, spin-polarised): 15 s (12 k-points) and 43 s (54 k-points) on 16 vCPUs (AMD EPYC).", "PBEsol+U relaxation (36 atoms, 12 k-points, spin-polarised, 5 steps): 28 s on 16 vCPUs (AMD EPYC).", "PBEsol+U single point with band energies, 3 runs (36 atoms, 54 k-points, spin-polarised): from 46 s (bands at 10 k-points) to 88 s (bands at 57 k-points) on 16 vCPUs (AMD EPYC), summing to 3.1 min.", "PBEsol+U DFPT permittivity and Born charges with their ground state (36 atoms, 16 k-points, further k-points of its own for the field's response, spin-polarised): 4.5 min on 16 vCPUs (AMD EPYC).", "phono3py and FourPhonon, phonon Boltzmann transport with three-phonon scattering and randomly sampled four-phonon processes, after a fit of force constants to given forces (36 atoms, 175 three-phonon q-points): 6.8 min on 16 vCPUs (AMD EPYC).", "Together these used 21 vCPU-hours."]}}